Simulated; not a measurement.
{"formula": "Sc2PuCl6", "space_group": "C2/m", "property": "band gap", "method": {"name": "HSE06, without phonons or spin–orbit coupling", "program": "dft", "known_error": "We have no test on such magnets, and in our tests on four magnetic dioxides of actinides HSE06 missed the measured gap by 0.3 eV on average."}, "notes": ["Whether the gap is direct is judged in the zone of the magnetic cell, which is twice as large as the crystal's primitive cell and folds its bands.", "Spin–orbit coupling, which is left out, splits a partly filled f shell, and may change this gap markedly.", "The remaining notes are on the crystal's structure and ground state.", "A partly filled 5f shell has several states in r²SCAN, and a calculation can end in one that is up to 0.1 eV per atom above the lowest, with another gap and another ranking of the magnetic orders.", "r²SCAN puts the filled 5f levels of plutonium too high and the empty ones too low, so the real gap may be much wider than r²SCAN's, as it was by 1.5 to 2 eV in our tests of three dioxides.", "r²SCAN+rVV10 can choose the wrong magnetic order, or give one to a crystal that really has none."], "caution": "The crystal's structure or ground state is in some doubt; see the notes after the results.", "values": {"band_gap_eV": 0.63, "gap_type": "indirect, but nearly direct", "least_direct_gap_eV": 0.65, "band_gap_with_spin_orbit_eV": null}, "structure": {"cell": {"a": 14.366, "b": 3.59, "c": 9.028, "beta": 110.57}, "sites": [["Sc", "4i", 0.3465, 0, 0.6909], ["Pu", "2a", 0, 0, 0], ["Cl", "4i", 0.0293, 0, 0.3275], ["Cl", "4i", 0.2921, 0, 0.3745], ["Cl", "4i", 0.3439, 0, 0.97]], "relaxed_in": "r²SCAN+rVV10", "starting_structure": "a calculated one from the Alexandria database"}, "ground_state": {"method": "r²SCAN+rVV10", "program": "dft", "energy_above_hull_meV_per_atom": 58, "band_gap_eV": 0.34, "band_gap_with_spin_orbit_eV": 0.38, "magnetic_order": "antiferromagnetic"}, "notes_on_the_results": {"notes": ["HSE06 with spin–orbit coupling isn't set up here for magnets. The change that the coupling makes in r²SCAN+rVV10 would leave a gap of 0.67 eV, but what it does to this partly filled shell there needn't hold in HSE06.", "The remaining notes are on the crystal's structure and ground state.", "The ground state's moments on plutonium are the spins alone, without the orbital moments that spin–orbit coupling brings. The real moments on plutonium, and their order, may be quite different, or they may vanish."]}, "run_times": {"this_property": ["HSE06 single point with band energies (18 atoms, 24 k-points, bands at 5 k-points, spin-polarised): 20 min on 16 vCPUs (AMD EPYC).", "HSE06 single point with band energies (18 atoms, 24 k-points, bands at 5 k-points, spin-polarised): 10 min on 32 vCPUs (Intel Xeon).", "PBEsol+U single point, 2 runs (18 atoms, 12 k-points, spin-polarised): 17 to 74 s each on 4 vCPUs.", "PBEsol+U search for the lowest filling of the orbitals (18 atoms, 12 k-points, spin-polarised, light settings): 42 s on 4 vCPUs (Intel Xeon).", "Together these used 11 vCPU-hours."]}}